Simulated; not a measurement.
{"formula": "TiFeIrAl", "space_group": "F-43m", "property": "point defect", "of": {"defect": "Si on Al's site"}, "method": {"name": "r²SCAN supercell at one k-point, searched from several starting structures in PBEsol, corrected for its size, and set against HSE06's band edges", "program": "VASP 6.6.1, with our DFT code for the band edges and the permittivity, and pydefect 0.10.1 for the correction"}, "notes": ["Charges from +1 to −1 were calculated, in a supercell of 64 atoms whose images lie 10.3 Å apart. There, at one mean-value k-point, away from Γ, VASP relaxed nine defect structures with PBEsol, and then, with r²SCAN, the best at each charge that the defect held. A relaxation stops, often at its first step in the second functional, once it is predicted to gain under 4 meV more in the first or 8 meV in the second, and that gain is counted. One that runs out of steps may have up to 50 meV left. The size correction (after Kumagai and Oba) uses a static permittivity of 45.", "Only the nearest neighbours are listed, so longer bonds may be left out. HSE06 may make the gap of a non-magnetic compound of Fe far too wide, as it does pyrite's by over 1 eV, so levels may lie nearer one edge or both than is given. The edges' error also passes into the formation energies of charged states, and of those with a shallow or localised carrier.", "The remaining notes are on the crystal's structure and ground state.", "In an intermetallic compound, boride, carbide or silicide of a transition metal, the gap in r²SCAN can be too wide as well as too narrow."], "values": {"host_band_gap_eV": 1.62, "stable_charges": [1, 0], "transition_levels": [{"charges": "+1/0", "above_valence_band_eV": 1.62, "below_conduction_band_eV": 0.0, "kind": "shallow donor"}], "formation_energy_with_fermi_level_at_valence_band_top_eV": {"+1": -0.27, "0": 1.34}, "formation_energy_with_fermi_level_in_mid_gap_eV": 0.54, "growth_for_these_energies": {"favours_the_defect": "most", "chemical_potentials_from_elements_at_0_K_eV": {"Si": -0.96, "Al": -0.87}, "in_equilibrium_with": ["solid Ir₂TiAl from OQMD", "solid Fe₂TiSi from the Materials Project"]}}, "structure": {"cell": {"a": 5.946}, "sites": [["Ti", "4a", 0, 0, 0], ["Fe", "4c", 0.25, 0.25, 0.25], ["Ir", "4d", 0.75, 0.75, 0.75], ["Al", "4b", 0.5, 0.5, 0.5]], "relaxed_in": "r²SCAN", "starting_structure": "a calculated one from the Open Quantum Materials Database"}, "ground_state": {"method": "r²SCAN", "program": "our DFT code", "energy_above_hull_meV_per_atom": 0, "magnetic_order": "none"}, "notes_on_the_results": {"notes": ["Aligned by the mean electrostatic potential, HSE06's valence-band top lies 0.45 eV below r²SCAN's, and its conduction-band bottom 0.57 eV above r²SCAN's, whose gap is 0.59 eV with the supercell's settings. These values leave out spin–orbit coupling, which narrows the ground state's gap by 0.02 eV. Unless it is said below, a deep level stays put while those edges move, so its depth changes by that edge's shift.", "The level (+1/0) is shallow: no deeper state of its electron was found by a search that began in PBEsol, and a hydrogen-like model with a calculated band mass of 0.55 free-electron masses binds it by under 0.01 eV.", "At a charge of +1, it has 4 Fe at 2.54 Å, 4 Ir at 2.55 Å and 6 Ti at 2.98 Å, where Al had 4 Fe at 2.57 Å, 4 Ir at 2.57 Å and 6 Ti at 2.97 Å.", "This method can miss carriers that trap themselves on low-spin Co in its oxides, so it may miss one on Fe and Ir here, and a shallow level may in truth be deep. At a charge of −1 the extra electrons spread widely from each of the search's usual starting structures that settled in PBEsol, whose conduction band lies too low. So three distorted starting structures were relaxed again at a k-point where that band lies 0.21 eV higher. None gave a settled structure with those electrons localised in the gap. A DX centre isn't ruled out.", "With the Fermi level less than 0.27 eV above the valence-band top its energy is below zero, so it would form until it had pushed the Fermi level back."], "on_the_method": {"known_error": "Twenty donors' levels were 0.15 eV from measured ones on average, but the seven deeper than 0.1 eV were 0.4 off and the worst 1.4; formation energies were 0.5 eV off for Schottky and Frenkel pairs, nearly all in halides, and a like calculation of neutral oxygen vacancies was 0.8 eV off."}}, "run_times": {"this_property": ["Our DFT code, r²SCAN single point (4 atoms, 6×6×6 k-mesh): 3 s on 4 vCPUs (AMD EPYC).", "Our DFT code, HSE06 single point with band energies (4 atoms, 7×7×7 k-mesh, bands at 1 k-point): 18 s on 16 vCPUs (Intel Xeon).", "Our DFT code, r²SCAN single point with band energies (4 atoms, 7×7×7 k-mesh, bands at 4 k-points): 3 s on 4 vCPUs (AMD EPYC).", "Our DFT code, r²SCAN DFPT Γ-point phonons, permittivity and Born charges with their ground state (4 atoms, 9×9×9 k-mesh, 14×14×14 k-mesh for the density and further k-points of its own for the field's response): 46 s on 4 vCPUs (AMD EPYC).", "pydefect, finite-size charge corrections, 7 runs: 1 to 2 s each on 4 vCPUs (AMD EPYC), summing to 10 s.", "Its runs, timed or not, include those on the perfect crystal, and any on an element, but not those behind its hull of competing phases."]}}